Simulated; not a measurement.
{"material": "amorphous SiO₂/largely crystalline HfO₂ with an oxide layer of 50% Ba and 50% Bi", "family": "dipole layers between amorphous silica and largely crystalline hafnia", "design": {"dopant": "Ba", "codopant": "Bi", "share": 50}, "added_cations_1e14_per_cm2": {"Ba": 3.63, "Bi": 3.63}, "method": "Learned potentials made this structure. NEP89 quenched the two films, and PET-MAD relaxed them, and then, with every mass set to 25 u, melted the middle of the stack at 5000 K, held it at 3200 K for 4.5 ps, cooled it to 1400 K in 9 ps and then to 100 K, and relaxed it. r²SCAN at 500 eV (PAW, Γ point, dipole correction) then relaxed it for up to 12 steps, towards 0.12 eV/Å. Atoms tagged 0 stayed where the potentials put them, and those tagged 2 moved as one body. The undoped stacks' and crystalline oxides' values were calculated beforehand in the DFT code, with the same PAW files. A threshold shift is the vacuum step of a blank, which is the same stack with a layer of HfO₂, less this stack's.", "check_against_measurements": "This method missed its check: for six elements, differences between mean shifts were 0.32 V off, where 0.25 was allowed and predicting no change gives 0.44. That supports a large change's direction, and not its size. The other quantities are unchecked. No measured shift was compared for Ba. No measured shift was compared for Bi.", "limits": "There is no silicon channel, gate metal or fixed charge, and the layer was put at the interface by hand. The potentials have no explicit long-range electrostatics. PET-MAD's energies favour large dipoles more than r²SCAN's do, so it probably exaggerates differences between layers. The slab's free faces can set its gap. The melt's height is fixed by an assumed volume for each oxide, which the added thickness mostly repeats.", "note": "This is one small glass. Its step scatters from glass to glass by 0.6 to 1.2 V, depending on the layer, so only the mean of many is a prediction. A state's shares are as the DFT code divides it among the atoms, and another division would give other shares.", "zero_of_the_shifts": "The blank only adds HfO₂ to HfO₂, which should shift nothing, yet its vacuum step lies 0.26 ± 0.05 V from that of the stack with no layer, for an unknown cause. So the zero of these shifts is unsure by about that much, and those from the blank were mostly more negative than the measured ones.", "threshold_shift_of_all_cells_V": {"mean": -1.156, "standard_error": 0.077, "cells": 127, "mean_from_the_stack_with_no_layer": -0.893}, "r2SCAN": {"vacuum_step_hafnia_less_silica_eV": 1.301, "slab_gap_eV": 2.885, "highest_filled_state_shares": {"Si": 0.0, "O": 0.95, "Hf": 0.05, "Ba": 0.0, "Bi": 0.0}, "lowest_empty_state_shares": {"Si": 0.3, "O": 0.68, "Hf": 0.0, "Ba": 0.01, "Bi": 0.0}, "threshold_shift_V": -2.549, "largest_force_left_eV_per_angstrom": 0.087, "dopants": {"Ba": {"effective_coordination_number": 5.8, "oxygen_bond_angstrom": 2.75, "share_of_its_oxygens_on_Si": 0.41, "share_of_its_oxygens_on_Hf": 0.64}, "Bi": {"effective_coordination_number": 3.5, "oxygen_bond_angstrom": 2.183, "share_of_its_oxygens_on_Si": 0.07, "share_of_its_oxygens_on_Hf": 0.93}}, "Si_O_Si_bridges": 44, "oxygens_on_one_Si": 8, "O_O_bonds": 0}, "structure_from_the_learned_potentials": {"cell_angstrom": [10.5, 10.5, 30.0], "elements": "Si O O O O O O Si O Si O O Si O Si Si O O O O O O O Si O Si Si Si O Si O O Si O Si O O O Si Si O O O O O O Si Si O O O O O O Si Si O O O O O Si Si O O O O Si O Si O Si Hf O O Hf O O Hf Hf Hf O O Hf O O Hf O O O O O O Hf Hf O O Hf O O O O O O O O Hf O O Hf O O Hf Hf O O Hf O O O O O O Hf O Hf O O O Hf O O O Hf Hf Hf Hf O O O O O Hf Hf O Ba O Ba O O O Bi O O Ba Ba O O O Bi Bi Bi", "tags": "111010101010111010011001010101100011111010010110000111001101001101000001211112221112221121212212111211121112221221221211222121111212212121212222111111111111111111", "positions_angstrom": [[5.784, 1.677, 16.712], [2.433, 0.067, 11.266], [1.56, 4.455, 10.612], [4.388, 4.452, 6.279], [2.752, 7.998, 11.849], [7.135, 4.186, 6.212], [2.856, 2.69, 12.081], [8.097, 5.47, 6.588], [7.001, 2.438, 12.476], [2.338, 1.19, 6.024], [6.528, 1.375, 10.003], [5.652, 2.505, 7.657], [5.383, 7.932, 9.816], [5.189, 6.494, 10.522], [2.899, 4.249, 11.52], [0.326, 8.301, 8.649], [8.688, 8.264, 12.188], [5.387, 7.601, 8.257], [7.51, 8.94, 7.19], [7.305, 10.426, 12.085], [4.305, 4.218, 10.697], [2.685, 3.723, 7.992], [7.8, 0.941, 7.781], [0.328, 3.369, 10.695], [9.202, 10.196, 5.635], [6.408, 1.271, 11.645], [0.176, 9.542, 5.966], [1.877, 6.887, 12.642], [9.549, 5.746, 5.887], [3.431, 1.394, 11.236], [8.817, 6.084, 10.701], [5.148, 8.707, 5.995], [6.307, 1.23, 8.428], [0.181, 9.492, 7.58], [2.746, 9.06, 10.651], [7.034, 4.471, 10.554], [9.744, 8.329, 9.85], [4.242, 9.033, 10.085], [8.402, 4.873, 9.731], [5.132, 10.328, 6.251], [4.608, 3.294, 19.528], [1.743, 5.409, 6.051], [5.978, 4.854, 8.493], [2.725, 5.46, 12.594], [0.517, 6.892, 7.858], [3.516, 1.844, 9.674], [5.575, 4.989, 10.06], [0.481, 6.482, 6.284], [0.49, 7.967, 5.499], [2.345, 2.781, 5.566], [3.814, 0.568, 5.706], [6.744, 8.505, 10.462], [1.688, 8.675, 9.5], [10.409, 2.862, 12.134], [2.765, 4.144, 6.421], [6.256, 7.944, 6.926], [9.504, 3.73, 9.851], [6.277, 8.291, 13.242], [8.501, 5.274, 8.163], [4.822, 0.926, 11.875], [6.557, 0.323, 5.589], [7.849, 10.387, 6.519], [7.123, 8.797, 12.015], [0.444, 6.871, 11.856], [1.267, 0.123, 5.394], [0.965, 2.196, 9.714], [5.297, 0.058, 7.877], [2.272, 2.344, 8.737], [1.971, 1.234, 7.607], [5.749, 4.013, 7.103], [7.004, 6.656, 6.308], [9.585, 7.372, 11.176], [9.949, 2.195, 24.171], [6.533, 1.775, 18.159], [7.166, 3.941, 20.955], [1.142, 5.669, 20.256], [0.265, 9.944, 19.478], [3.551, 3.944, 24.597], [2.109, 7.442, 23.076], [4.7, 5.692, 24.164], [2.988, 2.182, 20.198], [9.649, 5.809, 19.993], [7.233, 7.618, 20.879], [9.947, 5.694, 24.179], [5.949, 5.693, 22.579], [5.991, 0.442, 24.545], [5.793, 9.482, 20.443], [2.184, 3.667, 15.947], [8.799, 7.445, 24.606], [4.733, 0.48, 16.618], [8.803, 0.451, 24.605], [7.265, 0.442, 20.921], [8.8, 3.943, 24.601], [4.698, 9.189, 24.169], [2.078, 9.033, 20.019], [0.699, 9.187, 22.594], [9.88, 2.671, 15.722], [8.527, 2.178, 17.324], [7.005, 5.991, 18.506], [0.742, 3.946, 24.544], [7.843, 3.977, 16.722], [6.513, 5.815, 15.091], [2.037, 4.955, 18.548], [3.227, 9.191, 22.782], [2.514, 9.829, 18.193], [10.421, 8.331, 16.247], [4.497, 9.237, 17.552], [8.478, 2.195, 22.782], [0.743, 0.444, 24.544], [7.364, 7.444, 23.072], [0.057, 10.018, 13.79], [3.551, 7.442, 24.596], [9.95, 9.193, 24.181], [7.704, 5.75, 20.31], [8.477, 9.196, 22.795], [3.223, 5.692, 22.78], [1.208, 9.164, 15.112], [0.706, 2.193, 22.588], [7.136, 1.445, 15.808], [0.805, 2.102, 19.406], [0.697, 5.697, 22.592], [3.23, 2.191, 22.787], [5.992, 3.949, 24.544], [6.327, 2.205, 20.162], [3.552, 0.44, 24.6], [3.35, 3.796, 17.506], [9.584, 0.455, 17.329], [6.347, 9.378, 18.553], [4.226, 5.625, 16.918], [7.365, 0.445, 23.077], [2.053, 7.279, 21.031], [8.476, 5.695, 22.791], [5.991, 7.439, 24.54], [1.075, 0.687, 17.941], [7.362, 3.945, 23.072], [6.239, 5.088, 16.907], [4.698, 2.192, 24.176], [1.152, 7.4, 18.793], [5.952, 2.199, 22.594], [2.09, 3.924, 20.962], [0.741, 7.444, 24.554], [5.952, 9.188, 22.587], [2.113, 3.942, 23.071], [2.114, 0.441, 23.073], [1.606, 0.531, 15.917], [8.093, 9.621, 15.185], [5.781, 8.321, 16.182], [10.005, 0.372, 11.543], [3.059, 8.261, 16.238], [8.559, 2.348, 19.363], [2.808, 1.968, 18.174], [9.875, 1.249, 20.677], [5.156, 3.188, 16.521], [4.782, 0.82, 20.348], [8.964, 8.433, 18.582], [8.167, 3.879, 14.036], [2.243, 0.391, 20.963], [4.112, 8.655, 19.638], [1.704, 7.385, 14.124], [1.726, 6.589, 16.951], [1.164, 2.297, 14.758], [4.896, 7.184, 14.742]]}, "structure_after_r2SCAN": {"cell_angstrom": [10.5, 10.5, 30.0], "elements": "Si O O O O O O Si O Si O O Si O Si Si O O O O O O O Si O Si Si Si O Si O O Si O Si O O O Si Si O O O O O O Si Si O O O O O O Si Si O O O O O Si Si O O O O Si O Si O Si Hf O O Hf O O Hf Hf Hf O O Hf O O Hf O O O O O O Hf Hf O O Hf O O O O O O O O Hf O O Hf O O Hf Hf O O Hf O O O O O O Hf O Hf O O O Hf O O O Hf Hf Hf Hf O O O O O Hf Hf O Ba O Ba O O O Bi O O Ba Ba O O O Bi Bi Bi", "tags": "111010101010111010011001010101100011111010010110000111001101001101000001211112221112221121212212111211121112221221221211222121111212212121212222111111111111111111", "positions_angstrom": [[6.142, 1.66, 16.736], [2.458, 0.065, 11.247], [1.582, 4.439, 10.566], [4.388, 4.452, 6.279], [2.752, 7.99, 11.813], [7.135, 4.186, 6.212], [2.876, 2.685, 12.055], [8.097, 5.47, 6.588], [7.062, 2.443, 12.46], [2.338, 1.19, 6.024], [6.523, 1.386, 9.993], [5.652, 2.505, 7.657], [5.405, 7.932, 9.828], [5.197, 6.49, 10.515], [2.907, 4.241, 11.495], [0.326, 8.301, 8.649], [8.717, 8.286, 12.191], [5.387, 7.601, 8.257], [7.51, 8.94, 7.19], [7.325, 10.425, 12.06], [4.315, 4.211, 10.677], [2.685, 3.723, 7.992], [7.8, 0.941, 7.781], [0.339, 3.364, 10.685], [9.202, 10.196, 5.635], [6.447, 1.275, 11.646], [0.176, 9.542, 5.966], [1.904, 6.883, 12.633], [9.549, 5.746, 5.887], [3.458, 1.39, 11.222], [8.818, 6.113, 10.676], [5.148, 8.707, 5.995], [6.307, 1.23, 8.428], [0.181, 9.492, 7.58], [2.761, 9.06, 10.629], [7.046, 4.466, 10.546], [9.76, 8.332, 9.85], [4.258, 9.032, 10.069], [8.411, 4.88, 9.741], [5.132, 10.328, 6.251], [4.904, 3.284, 19.468], [1.743, 5.409, 6.051], [5.978, 4.854, 8.493], [2.727, 5.446, 12.563], [0.517, 6.892, 7.858], [3.523, 1.84, 9.655], [5.59, 4.987, 10.068], [0.481, 6.482, 6.284], [0.49, 7.967, 5.499], [2.345, 2.781, 5.566], [3.814, 0.568, 5.706], [6.768, 8.504, 10.459], [1.71, 8.675, 9.465], [10.455, 2.883, 12.139], [2.765, 4.144, 6.421], [6.256, 7.944, 6.926], [9.522, 3.748, 9.847], [6.283, 8.262, 13.232], [8.501, 5.274, 8.163], [4.851, 0.947, 11.864], [6.557, 0.323, 5.589], [7.849, 10.387, 6.519], [7.132, 8.795, 12.034], [0.456, 6.869, 11.859], [1.267, 0.123, 5.394], [0.963, 2.19, 9.697], [5.297, 0.058, 7.877], [2.272, 2.344, 8.737], [1.971, 1.234, 7.607], [5.749, 4.013, 7.103], [7.004, 6.656, 6.308], [9.596, 7.38, 11.186], [10.24, 2.19, 24.18], [6.885, 1.727, 18.186], [7.444, 3.934, 20.952], [1.453, 5.652, 20.286], [0.589, 9.919, 19.488], [3.842, 3.938, 24.607], [2.4, 7.437, 23.085], [4.99, 5.686, 24.173], [3.29, 2.164, 20.218], [9.953, 5.796, 20.038], [7.524, 7.637, 20.884], [10.238, 5.689, 24.189], [6.24, 5.688, 22.588], [6.282, 0.436, 24.554], [6.121, 9.445, 20.458], [2.596, 3.606, 15.941], [9.09, 7.44, 24.616], [5.098, 0.456, 16.613], [9.094, 0.446, 24.615], [7.559, 0.418, 20.916], [9.091, 3.937, 24.61], [4.989, 9.184, 24.179], [2.402, 9.016, 20.046], [0.99, 9.182, 22.604], [10.257, 2.707, 15.86], [8.872, 2.158, 17.417], [7.348, 6.015, 18.557], [1.033, 3.94, 24.553], [8.194, 3.967, 16.812], [6.87, 5.794, 15.159], [2.416, 4.982, 18.545], [3.518, 9.186, 22.791], [2.822, 9.805, 18.201], [10.592, 8.288, 16.301], [4.782, 9.229, 17.581], [8.769, 2.19, 22.791], [1.034, 0.439, 24.554], [7.655, 7.439, 23.082], [0.175, 9.955, 13.871], [3.842, 7.437, 24.606], [10.241, 9.188, 24.191], [8.007, 5.746, 20.376], [8.768, 9.191, 22.804], [3.514, 5.687, 22.79], [1.368, 9.114, 15.17], [0.996, 2.188, 22.598], [7.492, 1.457, 15.815], [1.105, 2.079, 19.437], [0.988, 5.692, 22.602], [3.52, 2.186, 22.797], [6.283, 3.944, 24.554], [6.637, 2.186, 20.19], [3.842, 0.435, 24.61], [3.722, 3.762, 17.554], [9.886, 0.431, 17.357], [6.634, 9.362, 18.535], [4.573, 5.632, 16.845], [7.656, 0.44, 23.087], [2.362, 7.261, 21.034], [8.767, 5.69, 22.801], [6.282, 7.434, 24.55], [1.376, 0.663, 17.973], [7.653, 3.94, 23.082], [6.612, 5.081, 16.976], [4.989, 2.187, 24.186], [1.43, 7.378, 18.805], [6.243, 2.194, 22.603], [2.398, 3.918, 20.963], [1.032, 7.439, 24.563], [6.243, 9.183, 22.597], [2.404, 3.937, 23.081], [2.405, 0.436, 23.083], [1.88, 0.476, 15.93], [8.188, 9.466, 15.336], [5.954, 8.219, 16.216], [10.059, 0.37, 11.731], [3.245, 8.186, 16.247], [8.89, 2.326, 19.44], [3.091, 1.962, 18.175], [10.209, 1.201, 20.728], [5.528, 3.178, 16.561], [5.084, 0.82, 20.36], [9.292, 8.385, 18.686], [8.362, 3.729, 14.165], [2.541, 0.379, 20.962], [4.422, 8.646, 19.662], [1.771, 7.349, 14.125], [1.939, 6.527, 16.978], [1.474, 2.277, 14.836], [5.025, 6.953, 14.914]]}, "run_times": ["melt and quench of 2 cells with the learned potential PET-MAD, 64 runs (162 atoms): 2,281 to 5,493 s each on 4 vCPUs (AMD EPYC, Intel Xeon).", "r²SCAN relaxation, 128 runs (162 atoms): 98 to 1,058 s each on 16 vCPUs (AMD EPYC, Intel Xeon).", "HSE06 single point, 4 runs (162 atoms): 398 to 1,083 s each on 16 vCPUs (AMD EPYC, Intel Xeon)."]}